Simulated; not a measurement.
{"series": "Core levels after adsorption of single atoms on Ru(0001), with a full layer of H in fcc hollows", "what_changes": "the element", "about": "These values are gathered from the members' own records, and the series may have further members that aren't given here. A pair of members is compared in the methods that have both. The methods disagree on it if two put it in opposite orders, each by more than any stated margin, and it's otherwise too close to tell if one is within that margin. Signs are counted likewise. A percentage is null where the mean size is within the margin. Agreement between methods doesn't show that they're right.", "quantities": [{"quantity": "shift from the substrate's own line, of a surface atom that the species has changed, in eV", "methods_and_checks": ["Plane-wave PAW DFT in VASP 6.6.1, as the difference of total energies with and without a core hole, corrected on a surface for the hole's periodic images. Each functional takes the same structure, which r²SCAN+rVV10 in our DFT code relaxed, mostly from a learned potential's proposal. Each element's binding energies are tied to one measured line, so the functionals' agreement on their size shows little, and it's their changes between members that test them. The runs have a frozen core, and on our test molecules r²SCAN's 2p shifts of Al, Si, P and S were on average 6 to 7% larger than all-electron PySCF's, by up to 0.6 eV, and some metals' were off by as large a share or more. A small shift whose initial- and final-state parts nearly cancel can be off by a larger one. A member with unlike atoms of an element gives the sort that its note names. Unless the quantity names an element, that atom can be of another element from one member to the next, as the one that binds comes first. Outside metals each face has its own zero, its vacuum level, so a change of binding energy between faces includes that of their potentials, and spectra wouldn't show it as it stands. Members can differ in their site and coverage, and their own records have the known errors."], "members": [{"member": "H", "note": "3d5/2 of surface Ru bonded to 4 H and 9 Ru", "r²SCAN": -0.01, "RPBE": 0.0, "PBEsol": -0.07}, {"member": "N", "note": "3d5/2 of surface Ru bonded to 2 H and 9 Ru, and to N of the species", "r²SCAN": -0.07, "RPBE": -0.06, "PBEsol": -0.08}, {"member": "O", "note": "3d5/2 of surface Ru bonded to H and 9 Ru, and to O of the species", "r²SCAN": 0.07, "RPBE": 0.06, "PBEsol": 0.06}, {"member": "F", "note": "3d5/2 of surface Ru bonded to 9 Ru, and to F of the species; its sort is unchecked against measurements", "r²SCAN": 0.27, "RPBE": 0.27, "PBEsol": 0.27}, {"member": "S", "note": "3d5/2 of surface Ru bonded to 3 H and 9 Ru, and to S of the species", "r²SCAN": -0.06, "RPBE": -0.06, "PBEsol": -0.09}, {"member": "Cl", "note": "3d5/2 of surface Ru bonded to 3 H and 9 Ru, and to Cl of the species", "r²SCAN": -0.19, "RPBE": -0.17, "PBEsol": -0.18}, {"member": "Br", "note": "3d5/2 of surface Ru bonded to 2 H and 9 Ru, and to Br of the species", "r²SCAN": -0.15, "RPBE": -0.14, "PBEsol": -0.15}], "agreement": {"margin": 0.1, "all methods": {"on_each_member's_sign": {"agree": 3, "disagree": 0, "too_close_to_tell": 4}, "on_each_pair's_order": {"agree": 11, "disagree": 0, "too_close_to_tell": 10}}, "RPBE against r²SCAN": {"on_each_member's_sign": {"agree": 3, "disagree": 0, "too_close_to_tell": 4}, "on_each_pair's_order": {"agree": 14, "disagree": 0, "too_close_to_tell": 7}, "mean_difference": 0.00571, "mean_absolute_difference_as_percent_of_the_mean_size": 7.3, "mean_absolute_difference_in_changes_between_members_as_percent_of_their_mean_size": 6.4}, "PBEsol against r²SCAN": {"on_each_member's_sign": {"agree": 3, "disagree": 0, "too_close_to_tell": 4}, "on_each_pair's_order": {"agree": 11, "disagree": 0, "too_close_to_tell": 10}, "mean_difference": -0.0143, "mean_absolute_difference_as_percent_of_the_mean_size": 14.6, "mean_absolute_difference_in_changes_between_members_as_percent_of_their_mean_size": 14.9}}}]}